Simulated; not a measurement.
{"formula": "Mg2CoGa8", "space_group": "P4/mmm", "property": "relaxed structure and formation energy", "method": {"name": "r²SCAN", "program": "dft", "known_error": "On alloys and other crystals with few anions or none in our tests, it missed measured formation enthalpies by 0.05 eV per atom and volumes by 1.5% on average. Its competing phases and elements may have used any of our builds. Put on one zero, their energies agreed within 0.13 meV per atom in nine of ten, but about one magnetic run in fifty ended in another state."}, "notes": ["A learned potential took the relaxation's first steps, and DFT finished it. No distortion of lower symmetry was looked for, except any that an order of spins or orbitals brings, so the crystal may be unstable against one.", "The hull is built from a list of measured and predicted phases of these elements, in the same method. Most of those were relaxed by a learned potential and then loosely by DFT, which in a few left the potential's cell as it was.", "In our tests the cohesive energies of 22 transition metals missed by 0.4 eV per atom on average, and a compound carries its elements' errors in proportion.", "The states at the Fermi level are averaged over about 0.1 eV.", "A label such as Ga1 counts that element's sites, in the structure's order.", "The formation energy is relative to hcp Mg, ferromagnetic fcc Co (lower in r²SCAN than its usual form) and α-Ga.", "Our list of phases has no other structure of this formula, so none was compared.", "r²SCAN puts the magnetic metals Cr, Fe and Co too low in energy beside many of their compounds, so one that has been made can seem unstable, most of all where that element is among its competing phases. In our tests, the formation energies of CoSb, Co₂P, Zr₂Co, HfCo₂, FeGe, FeSi and Cr₃Si lay about 0.1 to 0.2 eV per atom above measured ones, but those of Pt's alloys with Cr or Fe (CrPt₃, FePt, FePt₃ and Fe₃Pt) lay about as far below."], "values": {"formation_energy_eV_per_atom": -0.079, "energy_above_hull_meV_per_atom": 76, "cohesive_energy_eV_per_atom": 2.88, "band_gap_eV": 0.0, "states_at_fermi_level_per_eV_per_atom": 0.35, "unenhanced_sommerfeld_coefficient_mJ_per_K2_per_mol_of_atoms": 0.82, "density_g_per_cm3": 6.05, "volume_Å3_per_atom": 16.61, "magnetic_order": "none", "dimensions_of_bonding": 3, "is_polar": false, "nearest_neighbours_Å": {"Co–Ga": 2.43, "Ga–Ga": 2.61, "Mg–Ga": 2.87}, "neighbours": {"Mg": "12 Ga (4 at 2.87, 4 at 2.90 and 4 at 2.94 Å)", "Co": "8 Ga at 2.43 Å [cube]", "Ga1": "8 Ga (4 at 2.90 and 4 at 2.96 Å) and 4 Mg at 2.94 Å [cuboctahedron]", "Ga2": "8 Ga (4 at 2.86 and 4 at 2.96 Å) and 4 Mg at 2.90 Å [cuboctahedron]", "Ga3": "2 Co at 2.43 Å, 7 Ga (1 at 2.61, 2 at 2.86 and 4 at 2.90 Å) and 2 Mg at 2.87 Å"}, "shortest_distances_of_other_pairs_Å": {"Mg–Co": 3.31}, "lowest_mixture_of_other_formulas": [{"formula": "Mg2Ga5", "space_group": "I4/mmm", "share_of_atoms": 0.636, "formation_energy_eV_per_atom": -0.137, "structure_is_from": "the Materials Project"}, {"formula": "CoGa3", "space_group": "P4_2/mnm", "share_of_atoms": 0.364, "formation_energy_eV_per_atom": -0.187, "structure_is_from": "the Materials Project"}], "energy_above_that_mixture_meV_per_atom": 76}, "structure": {"cell": {"a": 4.106, "c": 10.839}, "sites": [["Mg", "2g", 0, 0, 0.3058], ["Co", "1a", 0, 0, 0], ["Ga", "2e", 0, 0.5, 0.5], ["Ga", "2h", 0.5, 0.5, 0.3039], ["Ga", "4i", 0, 0.5, 0.1204]], "relaxed_in": "r²SCAN", "before_relaxation": {"source": "a calculated one from the Alexandria database", "space_group": "P4/mmm", "cell": {"a": 4.14, "c": 11.2}, "sites": [["Mg", "2g", 0, 0, 0.307], ["Co", "1a", 0, 0, 0], ["Ga", "2e", 0, 0.5, 0.5], ["Ga", "2h", 0.5, 0.5, 0.3023], ["Ga", "4i", 0, 0.5, 0.1192]]}}, "notes_on_the_results": {"notes": ["No lower state came from starting with parallel or opposed spins. The first, coarse run had moments, which died in the relaxation."]}, "run_times": {"relaxation_and_ground_state": ["The learned potential PET-OMat, first guess at the structure, which DFT may not use (11 atoms): 10 s on 4 vCPUs (AMD EPYC).", "r²SCAN single point, 7 runs (11 atoms): from 10 s (196 k-points, light settings) to 19 s (196 k-points, spin-polarised, light settings) on 4 vCPUs (AMD EPYC), summing to 94 s.", "r²SCAN single point, 3 runs (22 atoms, spin-polarised, light settings): from 10 s (100 k-points) to 14 s (128 k-points) on 16 vCPUs (AMD EPYC), summing to 35 s.", "r²SCAN relaxation, 3 runs (11 atoms): from 11 s (486 k-points, 4 steps) to 26 s (196 k-points, spin-polarised, 9 steps) on 16 vCPUs (AMD EPYC), summing to 59 s.", "r²SCAN single point with band energies (11 atoms, 256 k-points, bands at 126 k-points): 10 s on 16 vCPUs (AMD EPYC).", "Together these used 35 vCPU-minutes."]}}